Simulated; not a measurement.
{"formula": "CoNiRhPt", "space_group": "I-4m2", "property": "magnetocrystalline anisotropy and orbital moments", "method": {"name": "r²SCAN with spin–orbit coupling, in the projected form, by second variation, summed by tetrahedra", "program": "dft", "known_error": "On 20 ferromagnetic metals in our tests, given their measured structures and orders, it had the measured easy direction for 16 and the anisotropy constant within a factor of two for 10, but another order can reverse its sign. r²SCAN has no unique form for spins that can tilt. On 60 random magnets with small cells, in the DFT code but with smearing, older PAW data and coarser k-meshes, the spin–orbit part in its multicollinear form, which we trust less, differed from the projected form's by a median of 21%, and had the other sign for 6. In the projected form, second variation came within 10% of self-consistent runs for 56 of the 58 of those that had both."}, "notes": ["The anisotropy is for 0 K, and includes the dipolar energy. We haven't tested the orbital moments against measurements.", "The remaining notes are on the crystal's structure and ground state.", "The magnetic orders were compared without spin–orbit coupling, which is strong on Rh, and can change which is lowest.", "r²SCAN can give a metal moments that are too large, or that the real one lacks, and can choose the wrong order."], "caution": "Some of these results are doubtful; see the notes after them.", "structure": {"cell": {"a": 3.839, "c": 7.022}, "sites": [["Co", "2a", 0, 0, 0], ["Ni", "2b", 0, 0, 0.5], ["Rh", "2c", 0, 0.5, 0.25], ["Pt", "2d", 0, 0.5, 0.75]], "relaxed_in": "r²SCAN", "starting_structure": "a calculated one from the Alexandria database"}, "values": {"anisotropy_constant_MJ_per_m3": -0.82, "anisotropy_energy_meV_per_magnetic_atom": -0.13, "easy_plane_at_right_angles_to": "c", "direction_is_clear_of_the_k_point_error": true, "field_that_turns_it_out_of_the_plane_T": 2.0, "spin_magnetisation_T": 1.02, "orbital_moments_μB": {"spins along c": {"Co": 0.08, "Ni": 0.039, "Rh": 0.04, "Pt": 0.113}, "spins along a": {"Co": 0.082, "Ni": 0.034, "Rh": 0.062, "Pt": 0.133}}}, "ground_state": {"method": "r²SCAN", "program": "dft", "energy_above_hull_meV_per_atom": 0, "magnetic_order": "ferromagnetic"}, "notes_on_the_results": {"notes": ["Spin–orbit coupling is added to the collinear state by second variation. In r²SCAN the spin moments within atomic spheres are Co 2.30, Ni 0.99, Rh 0.97, Pt 0.48 μB. The magnetic atoms are taken to be those of Co and Ni.", "The spins lie in the plane at right angles to c. Along c they cost 0.132 meV per magnetic atom more, so K = −0.82 MJ/m³, to within about 0.17 from the k-points and how they are summed.", "In meV per magnetic atom, the energy along a less that along c is made of −0.129 from spin–orbit coupling in second variation with smearing, −0.001 from removing the smearing and −0.002 from the dipolar fields between the atoms (without a sample's shape). Half the change in each element's spin–orbit energy is Co −0.148, Ni −0.032, Rh +0.317, Pt −0.225. That splits what two elements cause together equally between them, and would add up to the first part if second order were exact.", "Orbital moments are means over a site's atoms, projected on orthogonalised (Löwdin) atomic orbitals, in second variation, and positive where parallel to the atom's spin.", "As a magnet it has no easy axis, and so no magnetic hardness.", "The elements' parts nearly cancel, so second variation may be far off a self-consistent result.", "The dipolar part is summed over the spin density of the run without spin–orbit coupling. It leaves out each atom's field on itself, taking an atom to be all the points that lie nearest to it.", "In its projected form, r²SCAN sees the spin density only along the direction that is being tested, so a tilt of the spins away from that direction has no exchange field.", "The finest k-mesh has 23,328 points. The directions' energies are summed on it by tetrahedra, which have no smearing but converge more slowly with the k-mesh. The density, the spin and orbital moments and the elements' shares have a Gaussian smearing of 0.1 eV. The PAW data and the cutoff, of 627 eV, are the defaults of the DFT code."]}, "run_times": {"this_property": ["r²SCAN single point (4 atoms, 864 k-points, spin-polarised): 38 s on 4 vCPUs (Intel Xeon).", "NumPy and SciPy, dipolar sum over the spin density: 4 s on 4 vCPUs (Intel Xeon).", "r²SCAN single point with force-theorem magnetic anisotropy, continued from the converged state, 2 runs (4 atoms, 864 k-points, spin-polarised): 7.6 min (6,912-point k-mesh for the non-self-consistent bands) and 18 min (23,328-point k-mesh for the non-self-consistent bands) on 4 vCPUs (Intel Xeon).", "Together these used 1.7 vCPU-hours."]}}